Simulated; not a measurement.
{"formula": "YBO2Se", "space_group": "Cmc2_1", "property": "point defect", "of": {"defect": "O vacancy", "site_is_one_of": [["O", "4a", 0, 0.0315, 0.0808], ["O", "4a", 0, 0.116, 0.5155]]}, "method": {"name": "HSE06 supercell at one k-point, with the atoms held where r²SCAN left them after a search in PBEsol, and corrected for its size", "program": "VASP 6.6.1, with our DFT code for the band gap and the permittivities, and pydefect 0.10.1 for the correction", "known_error": "Seven anion vacancies' levels were 0.5 eV from measured ones on average."}, "notes": ["Charges from +2 to −2 were calculated, in a supercell of 50 atoms whose images lie 9.7 Å apart. There, at one mean-value k-point, away from Γ, VASP relaxed 13 defect structures with PBEsol, and then, with r²SCAN, the best at each charge that the defect held. A relaxation stops, often at its first step in the second functional, once it is predicted to gain under 4 meV more in the first or 8 meV in the second, and that gain is counted. One that runs out of steps may have up to 50 meV left. The size correction (after Kumagai and Oba) uses a static permittivity of 6.2 to 11.4 by axis.", "The remaining notes are on the crystal's structure and ground state.", "The gap in r²SCAN is typically 20 to 30% too narrow, by our tests."], "caution": "Some of these results are doubtful; see the notes after them.", "values": {"host_band_gap_eV": 3.28, "stable_charges": [0], "transition_levels": []}, "structure": {"cell": {"a": 5.635, "b": 16.49, "c": 4.18}, "sites": [["Y", "4a", 0, 0.1805, 0], ["B", "4a", 0, 0.0403, 0.4118], ["O", "4a", 0, 0.0315, 0.0808], ["O", "4a", 0, 0.116, 0.5155], ["Se", "4a", 0, 0.31, 0.5076]], "relaxed_in": "r²SCAN", "starting_structure": "a calculated one from the Open Quantum Materials Database"}, "ground_state": {"method": "r²SCAN", "program": "our DFT code", "energy_above_hull_meV_per_atom": 0, "magnetic_order": "none"}, "notes_on_the_results": {"notes": ["VASP then ran HSE06 on two of the defect's structures and on the perfect cell, with the atoms held. Those are the states that were stable in r²SCAN or might become so, and the hybrid hasn't tested any other charge. The valence-band top is the perfect cell's highest level, moved by r²SCAN's step from its k-point to the true top, and the gap of 3.3 eV is HSE06's by our DFT code.", "The defect is neutral at every Fermi level, with no level found in the gap. No positive state was found to be stable in the gap. No negative state was found to be stable in the gap (though −1 misses by under 0.01 eV).", "Counting from the valence-band top, the study from r²SCAN's energies, in the same gap, has (0/−1) at 3.09 eV.", "At a charge of 0, its 2 nearest B (at first 1.39 Å away) move by 0.1 to 0.4 Å inwards.", "It didn't settle on every site, so a lower one may have been missed.", "HSE06 often makes so wide a gap too narrow, by a few tenths of an eV or, in the widest, by over 2 eV, so levels may lie further from one edge or both than is given, and one just inside the true gap may be missed."]}, "run_times": {"this_property": ["Our DFT code, r²SCAN single point (10 atoms, 48 k-points): 8 s on 4 vCPUs (AMD EPYC).", "Our DFT code, HSE06 single point with band energies (10 atoms, 48 k-points, bands at 2 k-points): 8.1 min on 16 vCPUs (AMD EPYC).", "Our DFT code, r²SCAN single point with band energies (10 atoms, 105 k-points, bands at 4 k-points): 11 s on 4 vCPUs (AMD EPYC).", "Our DFT code, r²SCAN DFPT Γ-point phonons, permittivity and Born charges with their ground state (10 atoms, 48 k-points, further k-points of its own for the field's response): 30 s on 16 vCPUs (AMD EPYC).", "pydefect, finite-size charge corrections, 12 runs: 2 to 4 s each on 4 vCPUs, summing to 34 s.", "Its runs, timed or not, include those on the perfect crystal, and the semilocal search for the defect's structures."]}}